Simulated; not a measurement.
{"formula": "Ti2VZnN", "space_group": "P4/mmm", "property": "relaxed structure and formation energy", "method": {"name": "r²SCAN", "program": "dft", "known_error": "On magnetic metals in our tests, it missed measured formation enthalpies by 0.08 eV per atom and volumes by 2% on average. Its competing phases and elements may have used any of our builds. Put on one zero, their energies agreed within 0.13 meV per atom in nine of ten, but about one magnetic run in fifty ended in another state."}, "notes": ["A learned potential took the relaxation's first steps, and DFT finished it. No distortion of lower symmetry was looked for, except any that an order of spins or orbitals brings, so the crystal may be unstable against one.", "The hull is built from a list of measured and predicted phases of these elements, in the same method. Most of those were relaxed by a learned potential and then loosely by DFT, which in a few left the potential's cell as it was.", "In our tests the cohesive energies of 22 transition metals missed by 0.4 eV per atom on average, and a compound carries its elements' errors in proportion.", "Our list of phases has no other structure of this formula, so none was compared."], "caution": "Some of these results are doubtful; see the notes after them.", "structure": {"cell": {"a": 4.115, "c": 3.902}, "sites": [["Ti", "2e", 0, 0.5, 0.5], ["V", "1a", 0, 0, 0], ["Zn", "1c", 0.5, 0.5, 0], ["N", "1b", 0, 0, 0.5]], "relaxed_in": "r²SCAN", "before_relaxation": {"source": "a calculated one from the Alexandria database", "space_group": "P4/mmm", "cell": {"a": 4.16, "c": 3.85}, "sites": [["Ti", "2e", 0, 0.5, 0.5], ["V", "1a", 0, 0, 0], ["Zn", "1c", 0.5, 0.5, 0], ["N", "1b", 0, 0, 0.5]]}}, "values": {"formation_energy_eV_per_atom": -0.901, "energy_above_hull_meV_per_atom": 40, "cohesive_energy_eV_per_atom": 4.96, "band_gap_eV": 0.0, "states_at_fermi_level_per_eV_per_atom": 0.28, "unenhanced_sommerfeld_coefficient_mJ_per_K2_per_mol_of_atoms": 0.65, "density_g_per_cm3": 5.68, "volume_Å3_per_atom": 13.21, "magnetic_order": "antiferromagnetic", "kind_of_order_is_decided_in_this_method": true, "net_moment_μB_per_formula_unit": 0.0, "dimensions_of_bonding": 3, "is_polar": false, "nearest_neighbours_Å": {"V–N": 1.95, "Ti–N": 2.06, "Ti–Zn": 2.84}, "neighbours": {"Ti": "2 N at 2.06 Å (180° apart), 4 V at 2.84 Å, 4 Zn at 2.84 Å and 4 Ti at 2.91 Å", "V": "2 N at 1.95 Å (180° apart), 8 Ti at 2.84 Å and 4 Zn at 2.91 Å", "Zn": "8 Ti at 2.84 Å and 4 V at 2.91 Å [cuboctahedron]", "N": "2 V at 1.95 Å and 4 Ti at 2.06 Å [NV₂Ti₄ octahedron]"}, "shortest_distances_of_other_pairs_Å": {"V–V": 3.9, "Zn–Zn": 3.9}, "lowest_mixture_of_other_formulas": [{"formula": "Ti2ZnN", "space_group": "Cmcm", "share_of_atoms": 0.8, "formation_energy_eV_per_atom": -1.177, "structure_is_from": "the Materials Project"}, {"formula": "V", "share_of_atoms": 0.2}], "energy_above_that_mixture_meV_per_atom": 40}, "notes_on_the_results": {"notes": ["The states at the Fermi level are averaged over about 0.1 eV. Its bands overlap so little that this average may be what gives it most of them, so they and the Sommerfeld coefficient are only rough.", "The formation energy is relative to ω-Ti (lower in r²SCAN than its usual form), bcc V, hcp Zn and N₂ molecules.", "Only some starts reach its moments, and DFT often gives such a metal moments that the real one lacks, so this one's may not be real.", "It has no gap, as the valence and conduction bands overlap, by at least 0.11 eV."]}, "run_times": {"relaxation_and_ground_state": ["The learned potential PET-OMat, first guess at the structure, which DFT may not use (5 atoms): 14 s on 4 vCPUs (AMD EPYC).", "r²SCAN single point, 24 runs: from 5 s (5 atoms, 490 k-points, light settings) to 27 s (10 atoms, 648 k-points, spin-polarised) on 4 vCPUs (Intel Xeon), summing to 4.6 min.", "r²SCAN single point (20 atoms, 180 k-points, spin-polarised, light settings): 40 s on 16 vCPUs (Intel Xeon).", "r²SCAN relaxation, 4 runs (5 atoms): from 15 s (588 k-points, spin-polarised, 5 steps) to 34 s (588 k-points, spin-polarised, 12 steps) on 4 vCPUs (Intel Xeon), summing to 85 s.", "r²SCAN relaxation (10 atoms, 294 k-points, spin-polarised, 6 steps): 14 s on 16 vCPUs (Intel Xeon).", "r²SCAN single point with band energies, 4 runs (10 atoms, 648 k-points, spin-polarised): from 10 s (bands at 25 k-points) to 27 s (bands at 515 k-points) on 16 vCPUs, summing to 62 s.", "Together these used 56 vCPU-minutes."]}}